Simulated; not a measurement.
{"formula": "C15H13BrO3S", "space_group": "P2_1", "property": "effective masses", "method": {"name": "r²SCAN+rVV10 without spin–orbit coupling or phonons, as the bare bands' conductivity masses, averaged over each edge's carriers at 300 K", "program": "The DFT code and BoltzTraP2 26.3.1"}, "notes": ["A carrier's mass is the harmonic mean over directions.", "The distance to the next band is the least at one k-point, among the states within 0.1 eV of the edge.", "A density-of-states mass gives the effective density of states at 300 K, and can lie under the conductivity mass where a band isn't parabolic.", "Values are capped at 50 mₑ. A heavier mass is only rough, and the interpolation's noise can make it far too light.", "Coordinates of k are in the reciprocal axes of the conventional cell."], "caution": "The crystal's structure or ground state is in some doubt; see the notes after the results.", "values": {"electron_mass_mₑ": 5.7, "electron_masses_by_direction_mₑ": {"along a": 2.3, "along b": 11, "normal to the ab plane": "over 50"}, "electron_density_of_states_mass_mₑ": 6.9, "effective_density_of_conduction_states_at_300_K_per_cm3": 4.5e+20, "conduction_bottom_at": "near k = (0.5, 0.27, −0.46)", "distance_to_the_next_conduction_band_eV": 0.0, "hole_mass_mₑ": 11, "hole_masses_by_direction_mₑ": {"along a": 4.6, "along b": 19, "normal to the ab plane": "over 50"}, "hole_density_of_states_mass_mₑ": 9.5, "effective_density_of_valence_states_at_300_K_per_cm3": 7.4e+20, "valence_top_at": "near k = (0.5, 0.27, −0.46)", "distance_to_the_next_valence_band_eV": 0.0}, "structure": {"cell": {"a": 5.118, "b": 8.983, "c": 14.758, "beta": 94.41}, "sites": [["C", "2a", 0.0142, 0, 0.3704], ["C", "2a", 0.0466, 0.5715, 0.3553], ["C", "2a", 0.0781, 0.6662, 0.1754], ["C", "2a", 0.0878, 0.7234, 0.0888], ["C", "2a", 0.1608, 0.4608, 0.7083], ["C", "2a", 0.2141, 0.1152, 0.362], ["C", "2a", 0.2565, 0.7141, 0.2459], ["C", "2a", 0.2855, 0.2115, 0.2947], ["C", "2a", 0.2769, 0.8293, 0.0703], ["C", "2a", 0.3685, 0.3709, 0.699], ["C", "2a", 0.4041, 0.7761, 0.5908], ["C", "2a", 0.4491, 0.8206, 0.2281], ["C", "2a", 0.4557, 0.8764, 0.1393], ["C", "2a", 0.4712, 0.9817, 0.9632], ["C", "2a", 0.5026, 0.3023, 0.3209], ["H", "2a", 0.0497, 0.1858, 0.966], ["H", "2a", 0.0694, 0.0844, 0.8117], ["H", "2a", 0.0443, 0.4671, 0.3173], ["H", "2a", 0.0809, 0.5478, 0.4274], ["H", "2a", 0.1405, 0.1293, 0.6577], ["H", "2a", 0.1168, 0.5037, 0.7737], ["H", "2a", 0.2436, 0.8306, 0.5517], ["H", "2a", 0.3335, 0.4334, 0.0229], ["H", "2a", 0.4003, 0.3323, 0.631], ["H", "2a", 0.3985, 0.4591, 0.8736], ["H", "2a", 0.4186, 0.8844, 0.7231], ["H", "2a", 0.4417, 1.0071, 0.8911], ["H", "2a", 0.4576, 0.084, 1.0029], ["O", "2a", -0.0028, 0.4374, 0.5553], ["O", "2a", 0.2579, 0.664, 0.3322], ["O", "2a", 0.2717, 0.8788, 0.9827], ["S", "2a", 0.4215, 0.1422, 0.4589], ["Br", "2a", 0.1119, 0.2394, 0.1779]], "relaxed_in": "r²SCAN+rVV10", "starting_structure": "a measured one from the Crystallography Open Database"}, "ground_state": {"method": "r²SCAN+rVV10", "program": "dft", "energy_above_hull_meV_per_atom": 263, "magnetic_order": "none"}, "notes_on_the_results": {"notes": ["Electrons, whose edge lies at a point near k = (0.5, 0.27, −0.46): 2.31 mₑ along a, 11.3 along b and 330 normal to the ab plane, with a harmonic mean of 5.73. Their density-of-states mass, with all bands and valleys, is 6.90 mₑ. At the edge's own wavevector, the next band lies 0.08 eV higher. Among the states within 0.1 eV of the edge, that vertical distance falls to zero.", "Holes, whose edge lies at a point near k = (0.5, 0.27, −0.46): 4.60 mₑ along a, 18.9 along b and 150 normal to the ab plane, with a harmonic mean of 10.8. Their density-of-states mass, with all bands and valleys, is 9.54 mₑ. At the edge's own wavevector, the next band lies 0.03 eV lower. Among the states within 0.1 eV of the edge, that vertical distance falls to zero.", "The remaining notes are on the crystal's structure and ground state.", "Its volume ends 6% smaller than in the measured structure from which it began. The calculation leaves out thermal and zero-point expansion.", "In our tests on crystals of molecules, so narrow a gap in r²SCAN+rVV10 was typically 25 to 40% narrower than HSE06's, which may itself be too narrow."], "on_the_method": {"known_error": "We have no test on crystals of molecules or on bands as narrow as its electrons' and holes', whose masses depend strongly on the functional, and whose real carriers often hop as small polarons."}}, "run_times": {"this_property": ["r²SCAN+rVV10 single point with band energies, 6 runs (66 atoms, 16 k-points): from 16 s (bands at 1 k-point) to 6.7 min (bands at 320 k-points) on 16 vCPUs, summing to 12 min.", "BoltzTraP2, band interpolation and Boltzmann transport (66 atoms, 4 bands, 140 irreducible k-points): 2 s on 4 vCPUs (AMD EPYC).", "Together these used 3.1 vCPU-hours."]}}